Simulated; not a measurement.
{"formula": "Ag8SnSe6", "space_group": "Pmn2_1", "property": "cell", "units": {"volume": "Å³ per atom", "a": "Å", "b": "Å", "c": "Å"}, "notes": ["A calculated cell leaves out zero-point and thermal expansion, unless its method names them.", "The starting structure is a measured one from the Crystallography Open Database, with 30 atoms in the primitive cell.", "A method without structure_from relaxed the crystal itself. Its time sums all of its runs on this crystal, with any search of magnetic orders. A method with structure_from starts from that ground state, whose runs its time leaves out, and so does one with relaxed_again_from, which then relaxes the crystal by its own method. Runs on elements and free atoms, which many crystals share, are mostly left out too. Machines differ, so like runs' times can differ severalfold. K-points are counted before symmetry."], "caution": "Some of these results are doubtful; see the notes after them.", "calculated": {"the local density approximation": [{"method": "LDA", "program": "our DFT code", "caution": "Some of these results are doubtful; see the notes after them.", "values": {"volume": 21.27, "a": 7.894, "b": 7.546, "c": 10.712}, "vCPU_hours": 2.0, "longest_run": "Our DFT code, LDA single point with band energies (30 atoms, 72 k-points, bands at 102 k-points): 98 s on 16 vCPUs (Intel Xeon)"}], "GGAs": [{"method": "AM05", "program": "VASP 6.6.1", "caution": "Some of these results are doubtful; see the notes after them.", "values": {"volume": 22.51, "a": 7.966, "b": 7.733, "c": 10.963}}, {"method": "BLYP", "program": "our DFT code", "caution": "Some of these results are doubtful; see the notes after them.", "values": {"volume": 26.98, "a": 8.135, "b": 8.249, "c": 12.064}, "vCPU_hours": 2.5, "longest_run": "Our DFT code, BLYP relaxation (30 atoms, 72 k-points, 9 steps): 2.5 min on 16 vCPUs (Intel Xeon)"}, {"method": "PBE", "program": "VASP 6.6.1", "caution": "Some of these results are doubtful; see the notes after them.", "values": {"volume": 24.05, "a": 8.092, "b": 7.935, "c": 11.235}}, {"method": "PBE", "program": "our DFT code", "caution": "Some of these results are doubtful; see the notes after them.", "values": {"volume": 24.04, "a": 8.089, "b": 7.929, "c": 11.246}, "vCPU_hours": 2.0, "longest_run": "Our DFT code, PBE single point (30 atoms, 18 k-points, spin-polarised): 85 s on 4 vCPUs (AMD EPYC)"}, {"method": "PBEsol", "program": "our DFT code", "values": {"volume": 22.14, "a": 7.972, "b": 7.676, "c": 10.854}, "vCPU_hours": 2.3, "longest_run": "Our DFT code, PBEsol single point with band energies (30 atoms, 72 k-points, bands at 22 k-points): 98 s on 16 vCPUs (Intel Xeon)"}, {"method": "PBEsol", "program": "VASP 6.6.1", "values": {"volume": 22.17, "a": 7.981, "b": 7.674, "c": 10.862}}, {"method": "revPBE", "program": "our DFT code", "caution": "Some of these results are doubtful; see the notes after them.", "values": {"volume": 25.29, "a": 8.106, "b": 8.087, "c": 11.574}, "vCPU_hours": 2.5, "longest_run": "Our DFT code, revPBE single point with band energies (30 atoms, 72 k-points, bands at 90 k-points): 1.9 min on 16 vCPUs (Intel Xeon)"}, {"method": "RPBE", "program": "our DFT code", "caution": "Some of these results are doubtful; see the notes after them.", "values": {"volume": 25.87, "a": 8.106, "b": 8.143, "c": 11.758}, "vCPU_hours": 2.2, "longest_run": "Our DFT code, RPBE single point with band energies (30 atoms, 36 k-points, bands at 66 k-points): 2.0 min on 16 vCPUs (Intel Xeon)"}], "GGAs with dispersion forces": [{"method": "BEEF-vdW", "program": "VASP 6.6.1", "values": {"volume": 24.94, "a": 8.206, "b": 8.025, "c": 11.361}}, {"method": "optB86b-vdW", "program": "VASP 6.6.1", "caution": "Some of these results are doubtful; see the notes after them.", "values": {"volume": 22.83, "a": 8.041, "b": 7.768, "c": 10.967}}, {"method": "optB88-vdW", "program": "VASP 6.6.1", "caution": "Some of these results are doubtful; see the notes after them.", "values": {"volume": 23.51, "a": 8.11, "b": 7.846, "c": 11.086}}, {"method": "PBE+D3", "program": "our DFT code", "caution": "Some of these results are doubtful; see the notes after them.", "values": {"volume": 22.29, "a": 7.945, "b": 7.718, "c": 10.905}, "vCPU_hours": 1.8, "longest_run": "Our DFT code, PBE+D3 single point with band energies (30 atoms, 72 k-points, bands at 92 k-points): 78 s on 16 vCPUs (AMD EPYC)"}, {"method": "rev-vdW-DF2", "program": "VASP 6.6.1", "caution": "Some of these results are doubtful; see the notes after them.", "values": {"volume": 23.0, "a": 8.06, "b": 7.782, "c": 11.001}}, {"method": "revPBE+D3", "program": "our DFT code", "caution": "Some of these results are doubtful; see the notes after them.", "values": {"volume": 21.72, "a": 7.815, "b": 7.655, "c": 10.893}, "vCPU_hours": 2.2, "longest_run": "Our DFT code, revPBE+D3 relaxation (30 atoms, 72 k-points, 6 steps): 2.1 min on 16 vCPUs (Intel Xeon)"}, {"method": "rVV10", "program": "VASP 6.6.1", "values": {"volume": 24.08, "a": 8.18, "b": 7.896, "c": 11.186}}, {"method": "vdW-DF-cx", "program": "VASP 6.6.1", "caution": "Some of these results are doubtful; see the notes after them.", "values": {"volume": 22.24, "a": 7.973, "b": 7.7, "c": 10.869}}, {"method": "vdW-DF2", "program": "VASP 6.6.1", "caution": "Some of these results are doubtful; see the notes after them.", "values": {"volume": 27.15, "a": 8.339, "b": 8.237, "c": 11.857}}, {"method": "vdW-DF3-opt2", "program": "VASP 6.6.1", "caution": "Some of these results are doubtful; see the notes after them.", "values": {"volume": 22.78, "a": 8.041, "b": 7.762, "c": 10.951}}], "meta-GGAs": [{"method": "LAK", "program": "VASP 6.6.1", "caution": "Some of these results are doubtful; see the notes after them.", "values": {"volume": 25.39, "a": 8.272, "b": 8.101, "c": 11.366}}, {"method": "MS2", "program": "VASP 6.6.1", "caution": "Some of these results are doubtful; see the notes after them.", "values": {"volume": 22.57, "a": 8.021, "b": 7.735, "c": 10.912}}, {"method": "OFR2", "program": "VASP 6.6.1", "values": {"volume": 22.46, "a": 7.999, "b": 7.733, "c": 10.894}}, {"method": "r²SCAN", "program": "our DFT code", "caution": "Some of these results are doubtful; see the notes after them.", "values": {"volume": 23.23, "a": 8.057, "b": 7.843, "c": 11.028}, "vCPU_hours": 3.4, "longest_run": "Our DFT code, r²SCAN single point with band energies (30 atoms, 36 k-points, bands at 72 k-points): 5.2 min on 16 vCPUs (Intel Xeon)"}, {"method": "r²SCAN", "program": "VASP 6.6.1", "caution": "Some of these results are doubtful; see the notes after them.", "values": {"volume": 23.27, "a": 8.067, "b": 7.845, "c": 11.031}}, {"method": "r²SCAN", "program": "ABINIT 10.8.3", "caution": "Some of these results are doubtful; see the notes after them.", "values": {"volume": 23.18, "a": 8.061, "b": 7.837, "c": 11.009}}, {"method": "r²SCAN+D3", "program": "our DFT code", "caution": "Some of these results are doubtful; see the notes after them.", "values": {"volume": 22.53, "a": 7.971, "b": 7.763, "c": 10.921}, "vCPU_hours": 2.0, "longest_run": "Our DFT code, r²SCAN+D3 single point with band energies (30 atoms, 36 k-points, bands at 73 k-points): 76 s on 16 vCPUs (AMD EPYC)"}, {"method": "r²SCAN+D4", "program": "our DFT code", "caution": "Some of these results are doubtful; see the notes after them.", "values": {"volume": 22.73, "a": 8.001, "b": 7.787, "c": 10.946}, "vCPU_hours": 1.9, "longest_run": "Our DFT code, r²SCAN+D4 single point with band energies (30 atoms, 36 k-points, bands at 73 k-points): 70 s on 16 vCPUs (Intel Xeon)"}, {"method": "r²SCAN+rVV10", "program": "our DFT code", "caution": "Some of these results are doubtful; see the notes after them.", "values": {"volume": 22.57, "a": 7.978, "b": 7.766, "c": 10.927}, "vCPU_hours": 2.1, "longest_run": "Our DFT code, r²SCAN+rVV10 relaxation (30 atoms, 36 k-points, 6 steps): 91 s on 16 vCPUs (AMD EPYC)"}, {"method": "SCAN", "program": "VASP 6.6.1", "caution": "Some of these results are doubtful; see the notes after them.", "values": {"volume": 23.02, "a": 8.027, "b": 7.805, "c": 11.022}}], "hybrid functionals": [{"method": "B3LYP", "program": "our DFT code", "caution": "Some of these results are doubtful; see the notes after them.", "values": {"volume": 26.19, "a": 8.087, "b": 8.166, "c": 11.895}, "vCPU_hours": 16, "longest_run": "Our DFT code, B3LYP single point (30 atoms, 8 k-points, spin-polarised): 9.1 min on 32 vCPUs (Intel Xeon)"}, {"method": "HSE06", "program": "our DFT code", "caution": "Some of these results are doubtful; see the notes after them.", "values": {"volume": 23.67, "a": 8.055, "b": 7.92, "c": 11.133}, "vCPU_hours": 12, "longest_run": "Our DFT code, HSE06 single point (30 atoms, 8 k-points, spin-polarised): 4.7 min on 32 vCPUs (AMD EPYC)"}, {"method": "HSE06", "program": "VASP 6.6.1", "caution": "Some of these results are doubtful; see the notes after them.", "values": {"volume": 23.61, "a": 8.035, "b": 7.913, "c": 11.144}}, {"method": "HSE06+D3", "program": "our DFT code", "caution": "Some of these results are doubtful; see the notes after them.", "values": {"volume": 21.89, "a": 7.855, "b": 7.695, "c": 10.864}, "vCPU_hours": 11, "longest_run": "Our DFT code, HSE06+D3 single point (30 atoms, 8 k-points, spin-polarised): 4.2 min on 32 vCPUs (AMD EPYC)"}, {"method": "HSEsol", "program": "our DFT code", "caution": "Some of these results are doubtful; see the notes after them.", "values": {"volume": 22.4, "a": 7.922, "b": 7.764, "c": 10.926}, "vCPU_hours": 42, "longest_run": "Our DFT code, HSEsol relaxation (30 atoms, 8 k-points, 8 steps): 33 min on 32 vCPUs (AMD EPYC)"}, {"method": "PBE0", "program": "our DFT code", "caution": "Some of these results are doubtful; see the notes after them.", "values": {"volume": 23.62, "a": 8.047, "b": 7.915, "c": 11.127}, "vCPU_hours": 13, "longest_run": "Our DFT code, PBE0 single point (30 atoms, 8 k-points, spin-polarised): 8.8 min on 32 vCPUs (Intel Xeon)"}, {"method": "r²SCAN0", "program": "our DFT code", "caution": "Some of these results are doubtful; see the notes after them.", "values": {"volume": 23.3, "a": 8.004, "b": 7.869, "c": 11.098}, "vCPU_hours": 10, "longest_run": "Our DFT code, r²SCAN0 single point (30 atoms, 8 k-points, spin-polarised): 5.2 min on 32 vCPUs (AMD EPYC)"}, {"method": "r²SCANh", "program": "our DFT code", "caution": "Some of these results are doubtful; see the notes after them.", "values": {"volume": 23.22, "a": 8.03, "b": 7.854, "c": 11.044}, "vCPU_hours": 14, "longest_run": "Our DFT code, r²SCANh single point (30 atoms, 24 k-points): 6.8 min on 32 vCPUs (AMD EPYC)"}]}, "without_a_value": [{"methods": ["revTPSS in VASP"], "why": "Our set-up doesn't run it."}, {"methods": ["r²SCAN-L in VASP"], "why": "Our set-up doesn't run it."}], "notes_on_the_results": {"notes_on_several_methods": [{"methods": ["LDA", "AM05", "BLYP", "PBE", "PBEsol in VASP 6.6.1", "revPBE", "RPBE", "optB86b-vdW", "optB88-vdW", "PBE+D3", "rev-vdW-DF2", "revPBE+D3", "vdW-DF-cx", "vdW-DF2", "vdW-DF3-opt2", "LAK", "MS2", "r²SCAN", "r²SCAN+D3", "r²SCAN+D4", "r²SCAN+rVV10", "SCAN", "B3LYP", "HSE06", "HSE06+D3", "HSEsol", "PBE0", "r²SCAN0", "r²SCANh"], "note": "Its relaxation moved far from the starting structure, so its bonding may differ from the real crystal's."}]}}